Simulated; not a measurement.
{"series": "Core levels of the products of the adsorption of CFx on bare W(110)", "what_changes": "the number of F", "about": "These values are gathered from the members' own records, and the series may have further members that aren't given here. A pair of members is compared in the methods that have both. The methods disagree on it if two put it in opposite orders, each by more than any stated margin, and it's otherwise too close to tell if one is within that margin. Signs are counted likewise. A percentage is null where the mean size is within the margin. Agreement between methods doesn't show that they're right.", "quantities": [{"quantity": "F 1s binding energy from the Fermi level, in eV", "methods_and_checks": ["Plane-wave PAW DFT in VASP 6.6.1, as the difference of total energies with and without a core hole, corrected on a surface for the hole's periodic images. Each functional takes the same structure, which r²SCAN+rVV10 in our DFT code relaxed, mostly from a learned potential's proposal. Each element's binding energies are tied to one measured line, so the functionals' agreement on their size shows little, and it's their changes between members that test them. The runs have a frozen core, and on our test molecules r²SCAN's 2p shifts of Al, Si, P and S were on average 6 to 7% larger than all-electron PySCF's, by up to 0.6 eV, and some metals' were off by as large a share or more. A small shift whose initial- and final-state parts nearly cancel can be off by a larger one. A member with unlike atoms of an element gives the sort that its note names. Unless the quantity names an element, that atom can be of another element from one member to the next, as the one that binds comes first. Outside metals each face has its own zero, its vacuum level, so a change of binding energy between faces includes that of their potentials, and spectra wouldn't show it as it stands. Members can differ in their site and coverage, and their own records have the known errors."], "members": [{"member": "CF2", "note": "1s of F, bonded to 3 W of the surface; its sort is unchecked against measurements", "r²SCAN": 684.87, "RPBE": 684.84, "PBEsol": 684.96}, {"member": "CF3", "note": "1s of F, bonded to 2 W of the surface; its sort is unchecked against measurements", "r²SCAN": 684.46, "RPBE": 684.45, "PBEsol": 684.56}], "agreement": {"margin": 0.1, "all methods": {"on_each_member's_sign": {"agree": 2, "disagree": 0}, "on_each_pair's_order": {"agree": 1, "disagree": 0}}, "RPBE against r²SCAN": {"on_each_member's_sign": {"agree": 2, "disagree": 0}, "on_each_pair's_order": {"agree": 1, "disagree": 0}, "mean_difference": -0.02, "mean_absolute_difference_as_percent_of_the_mean_size": 0.0, "mean_absolute_difference_in_changes_between_members_as_percent_of_their_mean_size": 4.9}, "PBEsol against r²SCAN": {"on_each_member's_sign": {"agree": 2, "disagree": 0}, "on_each_pair's_order": {"agree": 1, "disagree": 0}, "mean_difference": 0.095, "mean_absolute_difference_as_percent_of_the_mean_size": 0.0, "mean_absolute_difference_in_changes_between_members_as_percent_of_their_mean_size": 2.4}}}, {"quantity": "C 1s binding energy from the Fermi level, in eV", "methods_and_checks": ["Plane-wave PAW DFT in VASP 6.6.1, as the difference of total energies with and without a core hole, corrected on a surface for the hole's periodic images. Each functional takes the same structure, which r²SCAN+rVV10 in our DFT code relaxed, mostly from a learned potential's proposal. Each element's binding energies are tied to one measured line, so the functionals' agreement on their size shows little, and it's their changes between members that test them. The runs have a frozen core, and on our test molecules r²SCAN's 2p shifts of Al, Si, P and S were on average 6 to 7% larger than all-electron PySCF's, by up to 0.6 eV, and some metals' were off by as large a share or more. A small shift whose initial- and final-state parts nearly cancel can be off by a larger one. A member with unlike atoms of an element gives the sort that its note names. Unless the quantity names an element, that atom can be of another element from one member to the next, as the one that binds comes first. Outside metals each face has its own zero, its vacuum level, so a change of binding energy between faces includes that of their potentials, and spectra wouldn't show it as it stands. Members can differ in their site and coverage, and their own records have the known errors."], "members": [{"member": "CF2", "note": "1s of C in CF, bonded to F, and to 4 W of the surface; its sort is unchecked against measurements", "r²SCAN": 284.52, "RPBE": 284.59, "PBEsol": 284.82}, {"member": "CF3", "note": "1s of C in CF, bonded to F, and to 4 W of the surface; its sort is unchecked against measurements", "r²SCAN": 284.52, "RPBE": 284.59, "PBEsol": 284.81}], "agreement": {"margin": 0.1, "all methods": {"on_each_member's_sign": {"agree": 2, "disagree": 0}, "on_each_pair's_order": {"agree": 0, "disagree": 0, "too_close_to_tell": 1}}, "RPBE against r²SCAN": {"on_each_member's_sign": {"agree": 2, "disagree": 0}, "on_each_pair's_order": {"agree": 0, "disagree": 0, "too_close_to_tell": 1}, "mean_difference": 0.07, "mean_absolute_difference_as_percent_of_the_mean_size": 0.0, "mean_absolute_difference_in_changes_between_members_as_percent_of_their_mean_size": null}, "PBEsol against r²SCAN": {"on_each_member's_sign": {"agree": 2, "disagree": 0}, "on_each_pair's_order": {"agree": 0, "disagree": 0, "too_close_to_tell": 1}, "mean_difference": 0.295, "mean_absolute_difference_as_percent_of_the_mean_size": 0.1, "mean_absolute_difference_in_changes_between_members_as_percent_of_their_mean_size": null}}}, {"quantity": "shift from the substrate's own line, of a surface atom that the species has changed, in eV", "methods_and_checks": ["Plane-wave PAW DFT in VASP 6.6.1, as the difference of total energies with and without a core hole, corrected on a surface for the hole's periodic images. Each functional takes the same structure, which r²SCAN+rVV10 in our DFT code relaxed, mostly from a learned potential's proposal. Each element's binding energies are tied to one measured line, so the functionals' agreement on their size shows little, and it's their changes between members that test them. The runs have a frozen core, and on our test molecules r²SCAN's 2p shifts of Al, Si, P and S were on average 6 to 7% larger than all-electron PySCF's, by up to 0.6 eV, and some metals' were off by as large a share or more. A small shift whose initial- and final-state parts nearly cancel can be off by a larger one. A member with unlike atoms of an element gives the sort that its note names. Unless the quantity names an element, that atom can be of another element from one member to the next, as the one that binds comes first. Outside metals each face has its own zero, its vacuum level, so a change of binding energy between faces includes that of their potentials, and spectra wouldn't show it as it stands. Members can differ in their site and coverage, and their own records have the known errors."], "members": [{"member": "CF2", "note": "4f7/2 of surface W bonded to 10 W, and to C of the species; its sort is unchecked against measurements", "r²SCAN": -0.21, "RPBE": -0.21, "PBEsol": -0.21}, {"member": "CF3", "note": "4f7/2 of surface W bonded to 10 W, and to C of the species; its sort is unchecked against measurements", "r²SCAN": -0.22, "RPBE": -0.23, "PBEsol": -0.23}], "agreement": {"margin": 0.1, "all methods": {"on_each_member's_sign": {"agree": 2, "disagree": 0}, "on_each_pair's_order": {"agree": 0, "disagree": 0, "too_close_to_tell": 1}}, "RPBE against r²SCAN": {"on_each_member's_sign": {"agree": 2, "disagree": 0}, "on_each_pair's_order": {"agree": 0, "disagree": 0, "too_close_to_tell": 1}, "mean_difference": -0.005, "mean_absolute_difference_as_percent_of_the_mean_size": 2.3, "mean_absolute_difference_in_changes_between_members_as_percent_of_their_mean_size": null}, "PBEsol against r²SCAN": {"on_each_member's_sign": {"agree": 2, "disagree": 0}, "on_each_pair's_order": {"agree": 0, "disagree": 0, "too_close_to_tell": 1}, "mean_difference": -0.005, "mean_absolute_difference_as_percent_of_the_mean_size": 2.3, "mean_absolute_difference_in_changes_between_members_as_percent_of_their_mean_size": null}}}]}